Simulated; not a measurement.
{"formula": "Rb2Be2Si2O7", "space_group": "Pnn2", "property": "Pockels effect", "method": {"name": "r²SCAN perturbation theory for χ⁽²⁾, the Raman tensors, the Born charges and the vibrations at Γ, in a clamped cell at 0 K and at low optical frequency", "program": "The DFT code, with our own scripts for combining those by Veithen, Gonze and Ghosez's formula", "known_error": "In our tests on ten bulk crystals with gaps over 1.5 eV in r²SCAN, a main entry was typically 16% from the measured one and 0.6 to 1.3 times it, but three or four times off against films of AlN and GaN, and other entries were rougher."}, "notes": ["r is in Voigt's notation, with x, y and z along a, b and c. Symmetry gives the entries that aren't listed, and all change sign in the inverted crystal.", "Each largest value is over all polarisations of the light and directions of the field. The field's sense, which isn't given, is the one that makes r positive, and its parts' signs follow that.", "A field E changes the refractive index n by −n³rE/2.", "The remaining notes are on the crystal's structure and ground state.", "The gap in r²SCAN is typically 20 to 30% too narrow, by our tests."], "values": {"largest_r_pm_per_V": 0.94, "largest_n3r_pm_per_V": 3.53, "largest_n3r_over_the_permittivity_along_the_field_pm_per_V": 0.63, "of_the_largest_r": {"light_polarised": "along a", "field": "along c", "electrons_part_pm_per_V": 0.06, "ions_part_pm_per_V": 0.88, "clamped_permittivity_along_the_field": 5.59, "vibrations_that_give_most": [{"frequency_cm-1": 111, "part_pm_per_V": 0.63, "kinetic_energy": "44% on Rb, 36% on O and 15% on Si"}, {"frequency_cm-1": 65, "part_pm_per_V": 0.32, "kinetic_energy": "51% on O, 29% on Rb and 13% on Si"}, {"frequency_cm-1": 98, "part_pm_per_V": -0.18, "kinetic_energy": "53% on Rb and 40% on O"}]}, "r_pm_per_V": {"r13": 0.94, "r33": -0.43, "r51": 0.42, "r23": -0.27, "r42": -0.23}, "electrons_parts_pm_per_V": {"r13": 0.06, "r33": -0.03, "r51": 0.06, "r23": -0.09, "r42": -0.09}, "ions_parts_pm_per_V": {"r13": 0.88, "r33": -0.41, "r51": 0.36, "r23": -0.17, "r42": -0.14}, "refractive_indices_for_light_polarised": {"along a": 1.555, "along b": 1.538, "along c": 1.555}}, "structure": {"cell": {"a": 5.146, "b": 8.307, "c": 8.917}, "sites": [["Rb", "2a", 0, 0, 0], ["Rb", "2b", 0, 0.5, 0.0518], ["Be", "4c", 0.0026, 0.257, 0.6869], ["Si", "4c", 0.0022, 0.1976, 0.3561], ["O", "2a", 0, 0, 0.3665], ["O", "4c", 0.0765, 0.2634, 0.5208], ["O", "4c", 0.215, 0.2461, 0.8064], ["O", "4c", 0.2166, 0.2499, 0.2334]], "relaxed_in": "r²SCAN", "starting_structure": "a calculated one from the Materials Project"}, "ground_state": {"method": "r²SCAN", "program": "dft", "energy_above_hull_meV_per_atom": 2, "magnetic_order": "none"}, "notes_on_the_results": {"notes": ["The electrons' response keeps r²SCAN's own gap, which is about 5.1 eV on its k-mesh, though a mesh can miss the band edges. The cell is clamped, as above its acoustic resonances, so the part that a piezoelectric strain adds is left out.", "An assumed error of 0.06 eV/Å² in the force constants could change the largest r by about 0.12 pm/V.", "The product n³r is largest for about the same light and field as r.", "The ratio of n³r to the clamped permittivity along the field is largest for about the same light and field as r."]}, "run_times": {"this_property": ["r²SCAN DFPT Raman tensors and χ⁽²⁾ with their ground state (26 atoms, 12 k-points, 36-point k-mesh for the density and further k-points of its own for the field's response): 66 s on 16 vCPUs (AMD EPYC).", "r²SCAN DFPT Γ-point phonons, permittivity and Born charges with their ground state (26 atoms, 24 k-points, further k-points of its own for the field's response): 57 s on 16 vCPUs (AMD EPYC).", "Together these used 33 vCPU-minutes."]}}